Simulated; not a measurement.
{"formula": "InZr5S8", "space_group": "Cm", "property": "relaxed structure and formation energy", "method": {"name": "r²SCAN", "program": "dft", "known_error": "On compounds other than oxides and halides in our tests, it missed measured formation enthalpies by 0.06 eV per atom and volumes by 1.6% on average. Its competing phases and elements may have used any of our builds. Put on one zero, their energies agreed within 0.13 meV per atom in nine of ten, but about one magnetic run in fifty ended in another state."}, "notes": ["A learned potential took the relaxation's first steps, and DFT finished it. No distortion of lower symmetry was looked for, except any that an order of spins or orbitals brings, so the crystal may be unstable against one.", "The hull is built from a list of measured and predicted phases of these elements, in the same method. Most of those were relaxed by a learned potential and then loosely by DFT, which in a few left the potential's cell as it was.", "In our tests the cohesive energies of 22 transition metals missed by 0.4 eV per atom on average, and a compound carries its elements' errors in proportion.", "The states at the Fermi level are averaged over about 0.1 eV.", "A label such as Zr1 counts that element's sites, in the structure's order.", "The formation energy is relative to tetragonal In, ω-Zr (lower in r²SCAN than its usual form) and orthorhombic S₈."], "caution": "Some of these results are doubtful; see the notes after them.", "structure": {"cell": {"a": 18.735, "b": 3.614, "c": 9.507, "beta": 103.9}, "sites": [["In", "2a", 0, 0, 0], ["Zr", "2a", 0.1343, 0, 0.434], ["Zr", "2a", 0.173, 0, 0.7881], ["Zr", "2a", 0.4666, 0, 0.4432], ["Zr", "2a", 0.7622, 0, 0.0915], ["Zr", "2a", 0.7996, 0, 0.4471], ["S", "2a", 0.0434, 0, 0.6054], ["S", "2a", 0.2253, 0, 0.2669], ["S", "2a", 0.3039, 0, 0.9414], ["S", "2a", 0.3757, 0, 0.6062], ["S", "2a", 0.5553, 0, 0.2698], ["S", "2a", 0.6285, 0, 0.9419], ["S", "2a", 0.7069, 0, 0.612], ["S", "2a", 0.8911, 0, 0.2773]], "relaxed_in": "r²SCAN", "before_relaxation": {"source": "a guess, made by putting other elements into another crystal's structure, and relaxing or resizing it with learned potentials", "space_group": "Cm", "cell": {"a": 18.695, "b": 3.613, "c": 9.51, "beta": 104.17}, "sites": [["In", "2a", 0, 0, 0], ["Zr", "2a", 0.1361, 0, 0.4421], ["Zr", "2a", 0.1771, 0, 0.797], ["Zr", "2a", 0.4689, 0, 0.4512], ["Zr", "2a", 0.7636, 0, 0.1004], ["Zr", "2a", 0.8041, 0, 0.4571], ["S", "2a", 0.0459, 0, 0.6135], ["S", "2a", 0.2293, 0, 0.2768], ["S", "2a", 0.3085, 0, 0.9539], ["S", "2a", 0.3808, 0, 0.6179], ["S", "2a", 0.5573, 0, 0.2775], ["S", "2a", 0.6309, 0, 0.9469], ["S", "2a", 0.7101, 0, 0.6211], ["S", "2a", 0.8941, 0, 0.2857]]}}, "values": {"formation_energy_eV_per_atom": -1.666, "energy_above_hull_meV_per_atom": 55, "cohesive_energy_eV_per_atom": 5.56, "band_gap_eV": 0.0, "states_at_fermi_level_per_eV_per_atom": 0.51, "unenhanced_sommerfeld_coefficient_mJ_per_K2_per_mol_of_atoms": 1.2, "density_g_per_cm3": 4.4, "volume_Å3_per_atom": 22.31, "magnetic_order": "none", "dimensions_of_bonding": 3, "is_polar": true, "nearest_neighbours_Å": {"Zr–S": 2.53, "In–S": 3.1}, "neighbours": {"In": "5 S (2 at 3.10, 2 at 3.16 and 1 at 3.70 Å) and 2 In at 3.61 Å [3 more S at 4.01 to 4.02 Å]", "Zr1, Zr2, Zr4 and Zr5": "6 S at 2.53 to 2.66 Å and 1 Zr at 3.27 to 3.28 Å [ZrS₆ octahedron, angles 85 to 95°]", "Zr3": "6 S (1 at 2.56, 4 at 2.58 and 1 at 2.61 Å) [ZrS₆ octahedron]", "S1": "4 Zr (2 at 2.58 and 2 at 2.62 Å)", "S2 and S7": "5 Zr at 2.59 to 2.66 Å", "S3 and S4": "3 Zr at 2.53 to 2.56 Å", "S5": "3 Zr (2 at 2.60 and 1 at 2.61 Å) and 2 In at 3.10 Å", "S6": "3 Zr (1 at 2.57 and 2 at 2.58 Å) and 2 In at 3.16 Å", "S8": "4 Zr (2 at 2.58, 1 at 2.62 and 1 at 2.63 Å) and 1 In at 3.70 Å"}, "lowest_mixture_of_other_formulas": [{"formula": "Zr5S8", "space_group": "R-3m", "share_of_atoms": 0.929, "formation_energy_eV_per_atom": -1.854, "structure_is_by_analogy": true}, {"formula": "In", "share_of_atoms": 0.071}], "energy_above_that_mixture_meV_per_atom": 55}, "notes_on_the_results": {"notes": ["Through its 5 S, In shares edges with 2 In and 4 Zr, and corners with 8 Zr. Through its 6 S, each Zr shares a face with 0 to 1 Zr, edges with 0 to 2 In and 4 to 6 Zr, and corners with 0 to 3 In and 4 to 6 Zr (Zr–S–Zr 133 to 136°).", "Another structure of this formula, one built by analogy with a form of InTi₅S₈, in space group C2/m, lies 3 meV per atom above the crystal, which counts as a tie, and has nearly the same volume.", "The relaxed crystal is itself among the listed phases, one built by analogy with a form of InTi₅S₈.", "No lower state came from starting with parallel or opposed spins."]}, "run_times": {"relaxation_and_ground_state": ["The learned potential PET-MAD, first guess at the structure, which DFT may not use (14 atoms): 14 s on 4 vCPUs (AMD EPYC).", "r²SCAN single point, 2 runs (14 atoms): 16 s (120 k-points, light settings) and 64 s (40 k-points, spin-polarised) on 4 vCPUs (AMD EPYC).", "r²SCAN single point, 10 runs (14 atoms, 120 k-points, spin-polarised, light settings): 11 to 26 s each on 16 vCPUs (AMD EPYC), summing to 3.0 min.", "r²SCAN relaxation, 2 runs (14 atoms): 27 s (144 k-points, 8 steps) and 35 s (360 k-points, 5 steps) on 16 vCPUs (AMD EPYC).", "r²SCAN single point with band energies (14 atoms, 150 k-points, bands at 204 k-points): 27 s on 16 vCPUs (AMD EPYC).", "Together these used 78 vCPU-minutes."]}}